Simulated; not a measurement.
{"formula": "Sc6AgIn5", "space_group": "P2/m", "property": "magnetic ground state among collinear orders", "method": {"name": "r²SCAN", "program": "dft", "known_error": "On metals with no moment on V to Ni or in an f shell in our tests, it told rightly whether a magnet has a net moment or is an antiferromagnet in 4 of 7, gave moments to 7 of 18 that have no magnetic order, and made weak magnets' moments several times too large. Its competing phases and elements may have used any of our builds. Put on one zero, their energies agreed within 0.13 meV per atom in nine of ten, but about one magnetic run in fifty ended in another state."}, "notes": ["The moments are spins alone, and a site's is that within a sphere whose radius is about 0.4 of its atom's shortest bond.", "A label such as Sc1 counts that element's sites, in the structure's order."], "caution": "Some of these results are doubtful; see the notes after them.", "structure": {"cell": {"a": 5.097, "b": 6.814, "c": 7.85, "beta": 104.58}, "sites": [["Sc", "2i", 0, 0.2469, 0], ["Sc", "4o", 0.3562, 0.2459, 0.6716], ["Ag", "1d", 0.5, 0, 0], ["In", "1e", 0.5, 0.5, 0], ["In", "2m", 0.1434, 0, 0.33], ["In", "2n", 0.1468, 0.5, 0.3381]], "relaxed_in": "r²SCAN", "starting_structure": "a guess, made by putting other elements into a known structure and scaling its cell"}, "values": {"magnetic_order": "antiferromagnetic", "kind_of_order_is_decided_in_this_method": false, "net_moment_μB_per_formula_unit": 0.0, "site_moments_μB": {"Sc1": [0.26, -0.26], "Sc2": [0.23, -0.23]}, "list_of_orders": [{"order": "spins opposed in none of the Sc2–Sc2 pairs at 3.46 Å and 1/3 at 3.58 Å (0.2 μB on only 2/3 of the Sc)", "energy_meV_per_magnetic_atom": -0.1}, {"order": "parallel spins", "energy_meV_per_magnetic_atom": 0}, {"order": "parallel spins (0.2 μB on only half of the Sc)", "energy_meV_per_magnetic_atom": 0.3}, {"order": "spins opposed in all of the Sc2–Sc2 pairs at 3.46 Å, none of the Sc1–Sc2 pairs at 3.51 Å and 1/3 of the Sc2–Sc2 pairs at 3.58 Å (0.2 μB on only 1/3 of the Sc)", "energy_meV_per_magnetic_atom": 0.9}]}, "ground_state": {"method": "r²SCAN", "program": "dft", "energy_above_hull_meV_per_atom": 25}, "notes_on_the_results": {"notes": ["By their coarse meshes of k-points, the list's energies can be several meV off.", "The crystal's relaxation began in space group Cmmm with 12 atoms in the primitive cell, and didn't keep that symmetry.", "Another structure of this formula, one from Alexandria in space group Cmmm, lies 8 meV per atom below the crystal.", "The magnetic order is undecided, since the lowest states are too close to rank with confidence. One of them has a net moment of 0.7 μB per formula unit, and the values are for another. Spins are parallel out to 3.51 Å, and opposed in all of the Sc1–Sc2 pairs at 3.63 Å and in all of the Sc2–Sc2 pairs at 3.94 Å. The spins form alternating (101) layers, 3.7 Å apart. DFT often gives a metal weak moments that the real one lacks, so this one's may not be real.", "This is the lowest state found from 35 collinear starts. The list's distances and energies, per Sc, are from rougher runs with fewer k-points, on the structure relaxed from parallel spins. The order that ends lowest has none of Sc2–Sc2 at 3.46 Å, half of Sc1–Sc2 at 3.51 Å and 1/3 of Sc2–Sc2 at 3.58 Å opposed. With the two compared states relaxed and with the full k-points, this state lies 6.3 meV per Sc below parallel spins. The list leaves out further states, from +0.9 up."]}}